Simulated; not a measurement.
{"reaction": "[TiF₂(OH)₃(H₂O)]⁻ + H⁺ + e⁻ ⇌ [TiF₂(OH)₂(H₂O)₂]⁻", "what": "Reduction of Ti(IV) with 2 × fluoride, at a net charge of −1, to Ti(III), with a proton for each electron", "ligand": {"name": "fluoride", "as_a_neutral_molecule": "HF", "SMILES_without_its_movable_protons,_and_with_its_donors_numbered": "[F-:1]"}, "about": "An equilibrium in water at 25 °C and infinite dilution, of the sort that decides what wet etches, cleans and polishes dissolve and keep in solution. A complex here has one central atom, and is given in its lowest form found, with whatever number of bound waters that has. Ions and ligands are crossed to fill series, so many of these species would really precipitate, polymerise or react further, or form too slowly to be seen, and none of that is considered.", "series": ["Reduction of M(IV) with 2 × fluoride, at a net charge of −1, to M(III), with a proton for each electron", "Reduction of Ti(IV) with 2 × L, at a net charge of −1, to Ti(III), with a proton for each electron", "Reduction of Ti(IV) with n × fluoride, at a net charge of −1, to Ti(III), with a proton for each electron", "Reduction of Ti(IV) with 2 × fluoride, at a net charge of q, to Ti(III), with a proton for each electron"], "method": {"solvent": "There are two models of the water, both inside a continuum. The fuller one gives each solute 12 explicit outer waters, beyond any that are bound to its centre. The other has no outer waters. The continuum has no hydrogen bonds, and hydrates small or highly charged ions too weakly, so without outer waters a reaction that neutralises charge is often too favourable by many powers of ten.", "structures": "The learned potential OrbMol-v2, with a cheap continuum and corrections from DFT, searched the number of bound waters, the donors, the protons' places, the shape and the conformation. The lowest forms were then relaxed in B3LYP-D4 by PySCF, in C-PCM water with SMD's radii, with def2-SVP on H to F, def2-TZVP on heavier atoms (less the main groups' f functions), and diffuse functions on N, chalcogens and halogens. They were ranked by their free energy in ωB97M-V, the main method, less 8 kJ/mol for each bound water, which is our estimate of its gain from outer waters. The lowest was given outer waters, as were any close second and any likely form with one or two more bound waters, which may last only among outer ones. The lowest of those was then taken, by that method and the potential's vibrations, or by DFT's own where those were in doubt. It's used in every method. The model with no outer waters uses the form from which that cluster was begun, which needn't be its own lowest. Except under its clusters, a species is described below as it is with no outer waters.", "outer_waters": "The learned potential searched about 250 arrangements of the outer waters on that form, and B3LYP-D4 relaxed the whole of the likeliest cluster in which the solute keeps its protons and ligands. Its vibrations are from one-sided differences of DFT's forces, less the potential's estimate of their anharmonic error. A solute X has the chemical potential of X(H₂O)₁₂, less that of (H₂O)₁₂ at a twelfth of the liquid's concentration. One minimum so stands for the liquid's many arrangements. Bound waters may come off as it relaxes, which leaves more than 12 outer ones, and those further ones are subtracted at water's own chemical potential. The solute's conformation isn't searched again among the waters, so it may keep an inner hydrogen bond that they would really open. A free ligand, or an ion with only water's ligands, usually has the mean of two or three independent searches. Any CCSD(T) value with outer waters is ωB97M-V's, plus what CCSD(T) changes in the reaction without them, in which each proton is for this counted as H₃O⁺ less H₂O. There is none if a species has another form among the waters.", "free_energies": "All methods share the terms for nuclear motion: a rigid rotor with B3LYP-D4's unscaled harmonic vibrations, from differences of its forces, with Grimme's free-rotor entropy for modes under about 100 cm⁻¹. Small imaginary wavenumbers, which waters' nearly free turns often give, count as real. The terms include the spin's multiplicity and the symmetry number, which for a complex and its clusters is that of its donors on the nearest ideal polyhedron, halved if it's chiral and its ligand isn't. A linear complex has the whole molecule's, if that is larger. Other forms, conformers and orbital degeneracy aren't counted. Solutes are at 1 mol/L, and water is the pure liquid.", "stand_ins": "So it searched again, with a closed-shell element standing in for the centre, for the forms and outer waters of [TiF₂(OH)₃(H₂O)]⁻, and for the forms and outer waters of [TiF₂(OH)₂(H₂O)₂]⁻. DFT relaxed both results with the real element, and the second was taken if it was clearly lower or a new form.", "energies": "Final energies are single points by PySCF, in the def2-TZVPD basis with density fitting, in SMD's continuum of water at 25 °C, with SMD18's radii for Br and I and at least 2 Å for each metal. Elements past Kr have def2's scalar-relativistic core potentials, and there is no other relativity, no spin–orbit coupling and no counterpoise correction. The second continuum is C-PCM, with 1.2 times the van der Waals radii (1.32 Å for H, and at least 2.4 Å for metals) and no surface tensions. The values in a vacuum are on the same structures. There most ions with two or more negative charges don't bind their last electrons, which only the basis holds in. Open shells are unrestricted. Several fillings of the centre's open shell were tried where its levels lie close.", "water": "With outer waters, a water molecule's chemical potential is the step from (H₂O)₁₂ to (H₂O)₁₃, by the means of about 16 searches of each. Without them, it's that of one molecule in the continuum, at 55.34 mol/L.", "electrons": "The electron is at the standard hydrogen electrode, with H₂ gas at 1 bar calculated in the same method.", "properties": "Charges, spins and Wiberg's bond orders are of ωB97M-V's orbitals in SMD, in intrinsic atomic orbitals that are built on the free atoms' Hartree–Fock orbitals. The frontier levels are that calculation's too, where the lowest empty one is often a diffuse state, and the dipole is about the centre of mass.", "tests": "Of 464 species that were searched again with twice the starts, 13 came out over 14 kJ/mol lower with outer waters, which is 2.5 powers of ten in a constant, and 13 as much higher. The largest fall was 25 kJ/mol. Of 925 searches of outer waters on ions that had several, 1 ended over 25 kJ/mol above their middle one, or the lower of two. Such a stray is left out, but wouldn't be noticed in a complex with a ligand, which nearly always has only one. In 189 reactions with no outer waters, ωB97M-V/def2-QZVPPD was 2.9 kJ/mol from the main method on average (4.2% of their free energies' mean size). In 189 reactions with no outer waters, ωB97M-V by Psi4 was 0.9 kJ/mol from the main method on average (1.3% of their free energies' mean size).", "runs": "The runs below include those on rival forms, whose warnings needn't apply to the forms that are used."}, "results": [{"model": "with 12 outer waters", "equation": "[TiF₂(OH)₃(H₂O)]⁻ + H⁺ + e⁻ ⇌ [TiF₂(OH)₂(H₂O)₂]⁻", "known_error": "Against 76 potentials that were measured, or follow from measured constants, ωB97M-V's values with 12 outer waters were 0.20 V off on average (34% of their mean size), with a mean error of +0.12. The other methods' average misses were: PBE0-D3(BJ) 0.19, r²SCAN-D4 0.31, CCSD(T) 0.08 (on 12). Between like-charged cases that differ only in the ion or the ligand, the 104 changes were off by 35% of their measured mean size, and 96% of the 83 of 0.2 V or more had the right sign. Within one oxidation state, the 46 changes were off by 14% of their measured mean size, and 100% of the 35 of 0.2 V or more had the right sign. The check of ωB97M-V, whose marks were 0.3 V, 50% and 85%, was passed. For the 6 with this case's charges, the mean error was +0.17, with a standard deviation of 0.39. Too few have this ion or this ligand to give an error for those.", "scatter": "Independent searches of one solute's outer waters scatter by about 6 kJ/mol, which here is a standard deviation of about 0.08 in the value.", "standard potential against the hydrogen electrode, in V": {"ωB97M-V": -0.04, "PBE0-D3(BJ)": -0.19, "r²SCAN-D4": -0.74}, "agreement": "The 3 methods agree in sign, and span 0.70. They share the structures and the model of the water, whose errors aren't in that spread."}, {"model": "with no outer waters", "equation": "[TiF₂(OH)₃(H₂O)]⁻ + H⁺ + e⁻ ⇌ [TiF₂(OH)₂(H₂O)₂]⁻", "known_error": "Against 76 potentials that were measured, or follow from measured constants, ωB97M-V's values with no outer waters were 0.47 V off on average (83% of their mean size), with a mean error of +0.43. The other methods' average misses were: PBE0-D3(BJ) 0.36, r²SCAN-D4 0.27, LC-ωPBE-D3(BJ) 0.44, CCSD(T) 0.29 (on 12). Between like-charged cases that differ only in the ion or the ligand, the 104 changes were off by 29% of their measured mean size, and 99% of the 83 of 0.2 V or more had the right sign. Within one oxidation state, the 46 changes were off by 18% of their measured mean size, and 100% of the 35 of 0.2 V or more had the right sign. The check of ωB97M-V, whose marks were 0.3 V, 50% and 85%, was missed. For the 6 with this case's charges, the mean error was +0.29, with a standard deviation of 0.45. Too few have this ion or this ligand to give an error for those.", "standard potential against the hydrogen electrode, in V": {"ωB97M-V": -0.37, "PBE0-D3(BJ)": -0.53, "r²SCAN-D4": -1.05, "LC-ωPBE-D3(BJ)": -0.28}, "agreement": "The 4 methods agree in sign, and span 0.77, or 208% of ωB97M-V's value. They share the structures and the model of the water, whose errors aren't in that spread.", "in_another_continuum": {"ωB97M-V in C-PCM": -0.46}}], "change_per_unit_of_pH_V": -0.059, "free_energy's_parts_kJ_per_mol, with H₂ as the reductant": {"ωB97M-V energy in a vacuum": 86.8, "ωB97M-V SMD solvation": -79.7, "B3LYP-D4 nuclear motion, with spin and symmetry": 28.5, "total with no outer waters": 35.7, "ωB97M-V change to the model with outer waters": -32.2, "total with 12 outer waters": 3.5}, "species": [{"species": "[TiF₂(OH)₃(H₂O)]⁻", "spin": "singlet", "coordination_number": 6, "shape": "distorted octahedral", "opposite_each_other": ["F and OH", "F and OH", "H₂O and OH"], "bonds_to_the_centre": [{"donor": "F", "B3LYP-D4_lengths_Å": [1.89, 1.901], "ωB97M-V_bond_orders": [0.61, 0.58]}, {"donor": "OH", "B3LYP-D4_lengths_Å": [1.858, 1.892, 1.906], "ωB97M-V_bond_orders": [0.9, 0.81, 0.78]}, {"donor": "H₂O", "B3LYP-D4_lengths_Å": [2.483], "ωB97M-V_bond_orders": [0.15]}], "ωB97M-V_charges_e": {"Ti": 1.54, "F, on average": -0.61, "OH, on average": -0.47, "H₂O": 0.09}, "most_positive_proton": {"on": "O", "ωB97M-V_charge_e": 0.42, "B3LYP-D4_bond_length_Å": 0.97}, "ωB97M-V_levels_eV": {"highest filled": -10.556, "lowest empty": 0.734}, "ωB97M-V_dipole_D": 8.08, "ωB97M-V_SMD_solvation_energy_kJ_per_mol": -322.2, "B3LYP-D4_zero_point_energy_kJ_per_mol": 170.8, "symmetry_number": 1, "searched": {"relaxations by the learned potential": 528, "constitutions ranked by DFT": 28, "forms that DFT began to relax": 15}, "other_forms": [{"form": "[TiF₂(OH)₃]⁻", "spin": "singlet", "shape": "trigonal bipyramidal", "donors": {"F": 2, "OH": 3}, "free_energy_above_it_with_no_outer_waters_kJ_per_mol": {"ωB97M-V": -14.5, "PBE0-D3(BJ)": -19.3, "r²SCAN-D4": -12.6, "LC-ωPBE-D3(BJ)": -19.6}}, {"form": "[TiOF₂(OH)]⁻", "spin": "singlet", "shape": "tetrahedral", "donors": {"F": 2, "O": 1, "OH": 1}, "free_energy_above_it_with_no_outer_waters_kJ_per_mol": {"ωB97M-V": -14.7, "PBE0-D3(BJ)": -23.3, "r²SCAN-D4": -6.9, "LC-ωPBE-D3(BJ)": -28.9}}], "B3LYP-D4_harmonic_wavenumbers_cm⁻¹": "48 54 119 126 148 172 187 209 224 234 247 257 284 324 379 435 453 502 516 543 604 618 639 652 1568 3762 3797 3804 3818 3839", "B3LYP-D4_atoms_Å": "Ti 0.000 0.000 0.000; F 1.337 -1.011 -0.897; F -1.273 -1.300 -0.513; O 1.421 1.018 0.760; O -0.498 1.150 -1.372; O -1.105 0.565 1.428; O 0.590 -1.767 1.641; H 2.305 0.831 0.411; H -0.063 2.015 -1.427; H -0.702 0.914 2.236; H 0.811 -1.391 2.508; H 1.414 -2.177 1.334", "forms_compared_with_outer_waters": {"about": "Each is from its own search, and as DFT left it. Their free energies are by ωB97M-V and the learned potential's vibrations, and are unsure by about 10 kJ/mol. ", "forms": [{"form": "[TiF₂(OH)₃(H₂O)]⁻", "spin": "singlet", "shape": "octahedral", "donors": {"F": 2, "OH": 3, "H₂O": 1}, "free_energy_kJ_per_mol": 0}, {"form": "[TiF₂(OH)₃]⁻", "spin": "singlet", "shape": "trigonal bipyramidal", "donors": {"F": 2, "OH": 3}, "free_energy_kJ_per_mol": 2}]}, "its_clusters_with_outer_waters": [{"hydrogen_bonds_given_to_the_outer_waters": 5, "hydrogen_bonds_taken_from_them": 8, "ωB97M-V_charge_on_them_e": -0.2, "B3LYP-D4_bonds_to_the_centre_Å": {"F": [1.902, 2.019], "OH": [1.811, 1.824, 1.945], "H₂O": [2.506]}, "ωB97M-V_chemical_potential_less_that_with_no_outer_waters_kJ_per_mol": -2.9}], "the_first_cluster's_B3LYP-D4_atoms_Å": "Ti 0.000 0.000 0.000; F 1.009 -1.261 -1.211; F -1.394 -1.282 -0.174; O 1.763 0.736 0.366; O -0.563 1.105 -1.337; O -0.673 0.848 1.451; O 0.676 -1.752 1.659; H 2.480 0.473 -0.245; H -0.493 2.097 -1.247; H -0.382 0.835 2.400; H 1.485 -1.424 2.104; H 0.927 -2.567 1.167; O 1.681 3.372 0.848; H 1.775 2.394 0.677; H 2.541 3.755 0.621; O -4.031 -1.100 -3.132; H -4.419 -1.503 -3.923; H -3.636 -1.856 -2.622; O 0.175 0.660 4.047; H 1.098 0.450 3.783; H -0.249 -0.221 4.156; O 1.133 -3.749 -0.204; H 1.144 -2.938 -0.757; H 2.023 -4.124 -0.286; O 3.545 -0.441 -1.597; H 4.173 -1.050 -1.180; H 2.688 -0.917 -1.586; O -2.809 -3.033 -1.650; H -2.150 -3.456 -2.252; H -2.275 -2.434 -1.084; O -1.023 -1.860 3.820; H -0.454 -1.955 3.019; H -0.746 -2.574 4.413; O -0.919 -4.068 -3.392; H -0.469 -3.202 -3.584; H -0.267 -4.580 -2.890; O 2.554 -0.049 2.789; H 2.379 0.341 1.887; H 3.512 -0.016 2.926; O 0.246 -1.640 -3.794; H -0.479 -0.971 -3.875; H 0.579 -1.496 -2.883; O -1.702 0.307 -3.723; H -2.549 -0.154 -3.519; H -1.363 0.627 -2.854; O -0.305 3.764 -0.973; H 0.046 4.209 -1.759; H 0.451 3.731 -0.331"}, {"species": "[TiF₂(OH)₂(H₂O)₂]⁻", "spin": "doublet", "spins_tried": ["doublet"], "ωB97M-V_⟨S²⟩": 0.751, "coordination_number": 6, "shape": "distorted octahedral", "opposite_each_other": ["F and F", "H₂O and OH", "H₂O and OH"], "bonds_to_the_centre": [{"donor": "F", "B3LYP-D4_lengths_Å": [1.915, 1.915], "ωB97M-V_bond_orders": [0.56, 0.56]}, {"donor": "OH", "B3LYP-D4_lengths_Å": [1.979, 1.979], "ωB97M-V_bond_orders": [0.64, 0.64]}, {"donor": "H₂O", "B3LYP-D4_lengths_Å": [2.349, 2.349], "ωB97M-V_bond_orders": [0.19, 0.19]}], "ωB97M-V_charges_e": {"Ti": 1.36, "F, on average": -0.66, "H₂O, on average": 0.1, "OH, on average": -0.62}, "ωB97M-V_spin_on_the_centre": 0.97, "most_positive_proton": {"on": "O", "ωB97M-V_charge_e": 0.424, "B3LYP-D4_bond_length_Å": 0.97}, "ωB97M-V_levels_eV": {"highest filled": -6.906, "lowest empty": 0.648}, "ωB97M-V_dipole_D": 15.29, "ωB97M-V_SMD_solvation_energy_kJ_per_mol": -401.9, "B3LYP-D4_zero_point_energy_kJ_per_mol": 200.5, "symmetry_number": 2, "searched": {"relaxations by the learned potential": 264, "constitutions ranked by DFT": 16, "forms that DFT began to relax": 12}, "other_forms": [{"form": "[TiF₂(OH)₂(H₂O)]⁻", "spin": "doublet", "shape": "trigonal bipyramidal", "donors": {"F": 2, "H₂O": 1, "OH": 2}, "free_energy_above_it_with_no_outer_waters_kJ_per_mol": {"ωB97M-V": -0.3, "PBE0-D3(BJ)": -6.4, "r²SCAN-D4": -0.4, "LC-ωPBE-D3(BJ)": -5.5}}], "B3LYP-D4_harmonic_wavenumbers_cm⁻¹": "87 95 100 111 121 135 166 167 191 203 209 215 278 300 332 342 358 460 461 466 476 519 527 643 651 1566 1567 3760 3763 3790 3791 3838 3839", "B3LYP-D4_atoms_Å": "Ti 0.000 0.000 0.000; F -0.354 -1.576 1.029; F -0.440 1.358 -1.275; O -0.897 -1.352 -1.699; O 0.761 1.144 1.424; O -2.150 0.541 0.775; O 1.817 -0.451 -0.643; H -1.451 -2.072 -1.356; H -1.471 -0.860 -2.306; H 0.103 1.569 1.994; H -2.645 -0.239 1.073; H -2.710 0.949 0.095; H 1.837 -1.035 -1.415", "its_clusters_with_outer_waters": [{"hydrogen_bonds_given_to_the_outer_waters": 5, "hydrogen_bonds_taken_from_them": 8, "ωB97M-V_charge_on_them_e": -0.31, "B3LYP-D4_bonds_to_the_centre_Å": {"F": [1.909, 1.95], "OH": [2.0, 2.0], "H₂O": [2.273, 2.358]}, "ωB97M-V_chemical_potential_less_that_with_no_outer_waters_kJ_per_mol": -35.1}], "the_first_cluster's_B3LYP-D4_atoms_Å": "Ti 0.000 0.000 0.000; F -0.251 -1.678 0.960; F -0.218 1.430 -1.246; O -0.727 -1.226 -1.879; O 0.478 1.126 1.582; O -2.185 0.331 0.533; O 1.917 -0.344 -0.455; H -1.095 -2.096 -1.615; H -1.472 -0.722 -2.301; H -0.313 1.422 2.057; H -2.765 -0.455 0.373; H -2.604 1.053 0.005; H 2.021 -0.748 -1.337; O 3.620 1.775 -0.375; H 3.148 2.408 0.205; H 3.001 0.999 -0.420; O -3.381 2.194 -1.078; H -4.332 2.302 -0.929; H -2.987 3.103 -0.973; O -2.256 4.642 -0.750; H -1.273 4.485 -0.764; H -2.447 4.972 0.141; O -1.637 -3.432 -0.452; H -1.060 -2.994 0.214; H -1.449 -4.381 -0.409; O -2.692 0.280 -2.986; H -3.511 -0.186 -3.210; H -2.962 0.983 -2.349; O 1.910 0.030 3.627; H 1.414 0.446 2.875; H 1.869 -0.926 3.419; O 0.372 4.015 -0.974; H 0.905 3.978 -0.148; H 0.189 3.064 -1.155; O 1.688 -1.458 -3.189; H 0.770 -1.442 -2.829; H 1.912 -2.398 -3.257; O 1.889 3.327 1.244; H 1.357 2.493 1.432; H 2.067 3.736 2.103; O -3.816 -1.833 0.042; H -4.285 -1.664 -0.790; H -3.152 -2.526 -0.177; O 1.709 -2.658 2.611; H 0.948 -2.381 2.059; H 2.487 -2.427 2.050; O 3.702 -1.720 0.935; H 3.038 -1.165 0.422; H 4.244 -1.078 1.417"}], "run_times": ["a search by a learned potential (OrbMol-v2, with a cheap continuum), with single points by B3LYP-D4 in C-PCM water in PySCF, 2 runs (3 to 12 atoms): 18 to 100 s each on 8 vCPUs (AMD EPYC).", "relaxation of the likeliest forms by B3LYP-D4 in C-PCM water, in PySCF, 4 runs (12 to 13 atoms): 186 to 691 s each on 8 vCPUs (AMD EPYC, Intel Xeon).", "a search by a learned potential (OrbMol-v2, with a cheap continuum), with single points and forces by B3LYP-D4 in C-PCM water in PySCF, 2 runs (13 to 15 atoms): 135 to 317 s each on 8 vCPUs (AMD EPYC).", "a search by a learned potential (OrbMol-v2, with a cheap continuum and a closed-shell stand-in for the centre), with single points by B3LYP-D4 in C-PCM water in PySCF (9 atoms): 72 s on 8 vCPUs (AMD EPYC).", "relaxation of the likeliest forms by B3LYP-D4 in C-PCM water, in PySCF, 2 runs (3 to 9 atoms): 17 to 191 s each on 4 vCPUs (AMD EPYC).", "a search by a learned potential (OrbMol-v2, with a cheap continuum and a closed-shell stand-in for the centre), with single points and forces by B3LYP-D4 in C-PCM water in PySCF, 2 runs (13 to 15 atoms): 173 to 175 s each on 8 vCPUs (AMD EPYC).", "vibrations by B3LYP-D4 in C-PCM water, in PySCF, 6 runs (2 to 12 atoms): 5 to 392 s each on 4 vCPUs (AMD EPYC, Intel Xeon).", "def2-TZVPD single points in PySCF, in four functionals in SMD water, and in ωB97M-V also in C-PCM and a vacuum, 11 runs (2 to 13 atoms): 5 to 314 s each on 4 vCPUs (AMD EPYC, Intel Xeon).", "a search for forms with more bound waters by a learned potential (OrbMol-v2, with a cheap continuum), with single points by B3LYP-D4 in C-PCM water in PySCF (15 atoms): 41 s on 8 vCPUs (AMD EPYC).", "a search of outer waters by a learned potential (OrbMol-v2, with a cheap continuum), 3 runs (45 to 49 atoms): 392 to 1,101 s each on 32 vCPUs (AMD EPYC, Intel Xeon).", "relaxation with outer waters by B3LYP-D4 in C-PCM water, in PySCF, 6 runs (45 to 49 atoms): 478 to 1,399 s each on 16 vCPUs (AMD EPYC, Intel Xeon).", "a search of outer waters by a learned potential (OrbMol-v2, with a cheap continuum), with a closed-shell stand-in for the centre, 3 runs (45 to 49 atoms): 560 to 1,398 s each on 32 vCPUs (AMD EPYC, Intel Xeon).", "def2-TZVPD single points in PySCF, in three functionals in SMD water, 3 runs (45 to 49 atoms): 780 to 1,332 s each on 16 vCPUs (AMD EPYC).", "vibrations with outer waters by B3LYP-D4 in C-PCM water, in PySCF, 5 runs (48 to 49 atoms): 1,443 to 1,647 s each on 32 vCPUs (AMD EPYC, Intel Xeon).", "vibrations by B3LYP-D4 in C-PCM water, in PySCF (13 atoms): 183 s on 16 vCPUs (Intel Xeon).", "relaxation by B3LYP-D4 in C-PCM water, in PySCF (2 atoms): 17 s on 4 vCPUs (AMD EPYC)."]}